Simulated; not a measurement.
{"formula": "KNiPuF6", "space_group": "P312", "property": "band gap", "method": {"name": "HSE06, without phonons or spin–orbit coupling", "program": "dft", "known_error": "We have no test on such magnets, and in our tests on four magnetic dioxides of actinides HSE06 missed the measured gap by 0.3 eV on average."}, "notes": ["Excitations within a partly filled d shell can absorb light far below this gap.", "Spin–orbit coupling, which is left out, splits a partly filled f shell, and may change this gap markedly.", "The remaining notes are on the crystal's structure and ground state.", "A partly filled 5f shell has several states in r²SCAN, and a calculation can end in one that is up to 0.1 eV per atom above the lowest, with another gap and another ranking of the magnetic orders.", "r²SCAN puts the filled 5f levels of plutonium too high and the empty ones too low, so the real gap may be much wider than r²SCAN's, as it was by 1.5 to 2 eV in our tests of three dioxides.", "r²SCAN+U can choose the wrong magnetic order, or give one to a crystal that really has none."], "caution": "The crystal's structure or ground state is in some doubt; see the notes after the results.", "values": {"band_gap_eV": 3.83, "gap_type": "direct", "valence_top_at": "Γ", "conduction_bottom_at": "Γ", "least_direct_gap_eV": 3.83, "band_gap_with_spin_orbit_eV": null, "sizes_of_the_largest_moments_within_atomic_spheres_μB": {"Pu": 4.38, "Ni": 1.76}}, "structure": {"cell": {"a": 5.781, "c": 5.512}, "sites": [["K", "1a", 0, 0, 0], ["Ni", "1d", "1/3", "2/3", 0.5], ["Pu", "1f", "2/3", "1/3", 0.5], ["F", "6l", 0.035, 0.3834, 0.7034]], "relaxed_in": "r²SCAN+U (U = 2.4 eV on Ni)", "starting_structure": "a calculated one from the Alexandria database"}, "ground_state": {"method": "r²SCAN+U", "program": "dft", "energy_above_hull_meV_per_atom": 155, "band_gap_eV": 1.3, "band_gap_with_spin_orbit_eV": 1.12, "magnetic_order": "ferrimagnetic"}, "notes_on_the_results": {"notes": ["Both edges belong to the majority spin.", "The valence bands are as high at M, to within 0.01 eV.", "HSE06 with spin–orbit coupling isn't set up here for magnets. The change that the coupling makes in r²SCAN+U would leave a gap of 3.65 eV, but what it does to this partly filled shell there needn't hold in HSE06.", "The remaining notes are on the crystal's structure and ground state.", "The ground state's moments on plutonium are the spins alone, without the orbital moments that spin–orbit coupling brings. The real moments on plutonium, and their order, may be quite different, or they may vanish.", "A distortion to a lower symmetry strains the crystal by up to 0.3% and shifts atoms by up to 0.02 Å, which is averaged out in the structure that is given."]}, "run_times": {"this_property": ["HSE06 single point with band energies, 2 runs (9 atoms, 60 k-points, bands at 8 k-points, spin-polarised): 4.6 to 4.9 min each on 16 vCPUs (Intel Xeon).", "PBEsol+U single point, 2 runs (9 atoms, 3×3×3 k-mesh, spin-polarised): 16 to 22 s each on 4 vCPUs (Intel Xeon).", "PBEsol+U search for the lowest filling of the orbitals (9 atoms, 3×3×3 k-mesh, spin-polarised, light settings): 46 s on 4 vCPUs (Intel Xeon).", "Together these used 2.6 vCPU-hours."]}}